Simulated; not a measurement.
{"material": "HfO2 with La on 6.25% of the cation sites, Y on 6.25% of the cation sites and compensating vacancies on 3.12% of the O sites, stress-free", "wanted": "its permittivity, stiffness and piezoelectric constants", "series": ["HfO2 with 2 La on cation sites, 2 X on cation sites and 2 anion vacancies, in a cell of 32 formula units, stress-free: the element X changes", "Fluorite oxides with 2 La on cation sites, 2 Y on cation sites and 2 anion vacancies, in a cell of 32 formula units, stress-free: the host changes", "HfO2 with n La on cation sites, n Y on cation sites and n anion vacancies, in a cell of 32 formula units, stress-free: the number n changes"], "method": "Plane-wave PAW DFT in our DFT code, at 0 K, in a neutral periodic cell of 32 formula units, Hf28La2Y2O62, with a smooth cutoff centred at 570 eV (510 in HSE06). Structures were searched with the learned potential PET-MAD, and relaxed on the forces of r²SCAN+rVV10. The cations are in one fixed quasi-random arrangement. Vacancies and guest anions are on the lowest sites that a search of each stress-free phase found. The search for the tetragonal phase leans against forms in which Hf and Zr lose their eighth bond, so such a form can lie lower. The cell's edges are relaxed and its angles held, but for the monoclinic one. Values in r²SCAN, PBEsol, LDA and HSE06 are each relaxed again in that functional, on its own lattice. Gaps are between the last filled and the first empty level on four k-points that include Γ, after a search for lower electronic states. Optical permittivities and Born charges are by perturbation theory, on k-points that our DFT code refines. The ions' harmonic response, the stiffness and the Berry phases are by finite differences on the k-point (¼, ¼, ¼), and in HSE06 on those four points.", "definitions": "Permittivities are relative and at fixed strain, stiffnesses are at fixed field, and piezoelectric constants are the proper ones. All are those of one domain, with no part from moving walls, hopping defects or a change of phase. Axes 1, 2 and 3 are x, y and z, which lie along or near each cell's a, b and c. In the polar phase a is the long axis, and c points along the polarisation as counted from the fluorite structure. The tetragonal phase has a cell like the fluorite's, and its fourfold axis is that of its largest shift, which is usually a. d33f is along c, with the plane across it clamped. A mean is a third of the trace. The effective polar frequency is that at which one vibration with all the Born charges' strength would give the ions' part of the permittivity. The shifts are means along axis 3, for a field or a strain along it, and linearity is tested only there. Coordinations are Hoppe's effective ones.", "known_errors": ["Mean errors of r²SCAN+rVV10 against measurements at room temperature, with marks that were set beforehand: monoclinic and polar fluorites' static permittivity, 17% on 4 values (mark 25%); bulk yttria-stabilised zirconia's static permittivity, 21% on 4 values (mark 20%) and 44% on 1 change with doping, which misses; doped tetragonal and cubic films' static permittivity, 41% on 6 values (mark 25%), which misses; yttria-stabilised zirconia's optical permittivity, 9% on 1 value (mark 10%).", "For HfO2 and its alloys alone, the sizes were off by these amounts: static permittivity −31 to +145% (8 values).", "For ZrO2 and its alloys alone, the sizes were off by these amounts: static permittivity −11 to +27% (6 values); optical permittivity +9% (1 value).", "Laboratories differ by up to about half on these permittivities. Stiffnesses, piezoelectric constants, strained films and uncompensated vacancies weren't checked against measurements.", "Against denser k-meshes, in one or two doped cells, the semilocal permittivities, stiffnesses and e33 moved by 0.2% at most, and the shears' e by under 2%, but the one k-point splits tetragonal HfO2's two equal principal values by up to 6%.", "In 16 polar cells VASP, along our DFT code's patterns of shifts, differed on average by 2.9% in the ions' part of ε33, 3.7% in e33 and 0.6% in C33.", "In 3 doped hafnias, the standard deviation between two or three quasi-random arrangements was 0 to 2% in the monoclinic phase's mean static permittivity, 1 to 5% in the polar one's, 18 to 39% in the tetragonal one's and 7 to 43% in e33.", "In 5 doped zirconias, the standard deviation between two or three quasi-random arrangements was 0 to 1% in the monoclinic phase's mean static permittivity, 1 to 10% in the polar one's, 2 to 7% in the tetragonal one's and 3 to 32% in e33."], "doubts": ["Some of these results are doubtful; see the notes after them."], "phases": {"polar orthorhombic (Pca2₁)": {"mean_static_permittivity": {"r²SCAN+rVV10": 23.1, "r²SCAN": 23.5, "PBEsol": 24.9, "LDA": 24.6, "HSE06": 23.1}, "static_permittivity_11_22_33": {"r²SCAN+rVV10": [19.8, 23.1, 26.5], "r²SCAN": [20.2, 23.9, 26.4], "PBEsol": [21.0, 25.1, 28.5], "LDA": [20.3, 24.1, 29.4], "HSE06": [19.6, 23.2, 26.6]}, "mean_optical_permittivity": {"r²SCAN+rVV10": 4.63, "r²SCAN": 4.6, "PBEsol": 5.02, "LDA": 5.04, "HSE06": 4.32}, "e33_C_per_m2": {"r²SCAN+rVV10": -0.99, "r²SCAN": -0.86, "PBEsol": -0.88, "LDA": -0.92, "HSE06": -0.76}, "e31_C_per_m2": {"r²SCAN+rVV10": -0.29, "r²SCAN": -0.57, "PBEsol": -0.13, "LDA": 0.45, "HSE06": -0.45}, "e32_C_per_m2": {"r²SCAN+rVV10": -1.08, "r²SCAN": -1.02, "PBEsol": -1.01, "LDA": -1.01, "HSE06": -0.97}, "e15_C_per_m2": {"r²SCAN+rVV10": 0.03, "r²SCAN": -0.03, "PBEsol": 0.05, "LDA": 0.15, "HSE06": -0.03}, "e24_C_per_m2": {"r²SCAN+rVV10": 0.8, "r²SCAN": 0.75, "PBEsol": 0.86, "LDA": 1.0, "HSE06": 0.72}, "d33_pm_per_V": {"r²SCAN+rVV10": -1.8, "r²SCAN": -1.3, "PBEsol": -1.7, "LDA": -2.2, "HSE06": -1.0}, "d31_pm_per_V": {"r²SCAN+rVV10": 1.4, "r²SCAN": 0.0, "PBEsol": 2.1, "LDA": 5.1, "HSE06": 0.3}, "d32_pm_per_V": {"r²SCAN+rVV10": -2.9, "r²SCAN": -2.4, "PBEsol": -3.1, "LDA": -4.2, "HSE06": -2.4}, "d15_pm_per_V": {"r²SCAN+rVV10": 0.7, "r²SCAN": -0.3, "PBEsol": 1.0, "LDA": 3.1, "HSE06": -0.2}, "d24_pm_per_V": {"r²SCAN+rVV10": 12.4, "r²SCAN": 11.4, "PBEsol": 14.7, "LDA": 17.9, "HSE06": 10.9}, "d33f_pm_per_V": {"r²SCAN+rVV10": -2.41, "r²SCAN": -2.09, "PBEsol": -2.17, "LDA": -2.02, "HSE06": -1.74}, "C11_C22_C33_GPa": {"r²SCAN+rVV10": [362, 384, 387], "r²SCAN": [348, 380, 384], "PBEsol": [344, 369, 373], "LDA": [367, 391, 394], "HSE06": [341, 388, 389]}, "C23_C13_C12_GPa": {"r²SCAN+rVV10": [136, 122, 150], "r²SCAN": [133, 114, 142], "PBEsol": [133, 119, 144], "LDA": [145, 134, 160], "HSE06": [132, 108, 138]}, "C44_C55_C66_GPa": {"r²SCAN+rVV10": [67, 69, 91], "r²SCAN": [67, 65, 89], "PBEsol": [61, 64, 84], "LDA": [60, 68, 88], "HSE06": [68, 62, 88]}, "Hill_bulk_and_shear_moduli_GPa": {"r²SCAN+rVV10": [216, 90], "r²SCAN": [209, 89], "PBEsol": [208, 84], "LDA": [225, 86], "HSE06": [207, 89]}, "gap_eV": {"r²SCAN+rVV10": 4.31, "r²SCAN": 4.34, "PBEsol": 3.8, "LDA": 3.78, "HSE06": 5.41}, "lattice_constants_A": {"r²SCAN+rVV10": [5.24, 5.086, 5.128], "r²SCAN": [5.257, 5.098, 5.143], "PBEsol": [5.234, 5.084, 5.125], "LDA": [5.186, 5.044, 5.082], "HSE06": [5.253, 5.101, 5.143]}, "what_explains_them_in_r²SCAN+rVV10": {"volume_per_cation_site_A3": 34.17, "density_g_per_cm3": 9.787, "by_element": {"La": {"coordination": 6.8, "bond_A": 2.407, "bader_charge_e": 2.14, "mean_born_charge_e": 4.28, "shift_against_O_pm_per_MV_per_cm": 1.25, "shift_against_O_pm_per_percent_of_strain": -1.68}, "Hf": {"coordination": 6.5, "bond_A": 2.126, "bader_charge_e": 2.72, "mean_born_charge_e": 5.14, "shift_against_O_pm_per_MV_per_cm": 0.96, "shift_against_O_pm_per_percent_of_strain": -0.71}, "Y": {"coordination": 6.9, "bond_A": 2.289, "bader_charge_e": 2.25, "mean_born_charge_e": 3.96, "shift_against_O_pm_per_MV_per_cm": 1.12, "shift_against_O_pm_per_percent_of_strain": -1.13}, "O": {"coordination": 3.3, "bond_A": 2.138, "bader_charge_e": -1.37, "mean_born_charge_e": -2.59}}, "largest_shear_stress_that_the_held_shape_leaves_GPa": 0.4, "anions'_mean_polar_shift_A": 0.228, "vacancies'_and_guest_anions'_sites": [{"what": "anion vacancy", "bonded_sites": ["Hf", "Hf", "La"], "nearest_dopant_A": 2.0, "nearest_vacancy_A": 5.8}, {"what": "anion vacancy", "bonded_sites": ["Hf", "Hf", "Hf"], "nearest_dopant_A": 3.6, "nearest_vacancy_A": 5.8}], "effective_polar_frequency_per_cm": 281, "ions'_part_of_the_permittivity_33": {"linear": 21.9, "between fields of ±1 MV/cm": 22.0}, "with_the_ions_clamped": {"e33_C_per_m2": 0.48, "C33_GPa": 434}, "ions'_part_of_e33_C_per_m2": {"linear": -1.47, "between strains of ±0.5%": -1.47}}}, "tetragonal (P4₂/nmc)": {"mean_static_permittivity": {"r²SCAN+rVV10": 34.1, "r²SCAN": 34.5, "PBEsol": 35.0, "LDA": 34.9, "HSE06": 32.3}, "static_permittivity's_principal_values": {"r²SCAN+rVV10": [21.9, 36.4, 44.0], "r²SCAN": [22.2, 37.4, 43.9], "PBEsol": [23.4, 36.6, 45.0], "LDA": [22.6, 34.4, 47.6], "HSE06": [21.9, 34.4, 40.5]}, "mean_optical_permittivity": {"r²SCAN+rVV10": 4.67, "r²SCAN": 4.64, "PBEsol": 5.07, "LDA": 5.1, "HSE06": 4.36}, "Hill_bulk_and_shear_moduli_GPa": {"r²SCAN+rVV10": [200, 75]}, "gap_eV": {"r²SCAN+rVV10": 4.74, "r²SCAN": 4.77, "PBEsol": 4.22, "LDA": 4.23, "HSE06": 5.91}, "lattice_constants_A": {"r²SCAN+rVV10": [5.161, 5.115, 5.117], "r²SCAN": [5.183, 5.129, 5.13], "PBEsol": [5.154, 5.112, 5.113], "LDA": [5.1, 5.067, 5.071], "HSE06": [5.174, 5.129, 5.128]}, "share_of_Hf_and_Zr_with_eight_bonds_of_those_that_vacancies_allow": {"r²SCAN+rVV10": 0.62, "r²SCAN": 0.57, "PBEsol": 0.62, "LDA": 0.67, "HSE06": 0.52}, "what_explains_them_in_r²SCAN+rVV10": {"volume_per_cation_site_A3": 33.78, "density_g_per_cm3": 9.902, "by_element": {"La": {"coordination": 7.7, "bond_A": 2.434, "bader_charge_e": 2.15, "mean_born_charge_e": 4.23, "shift_against_O_pm_per_MV_per_cm": 1.28}, "Hf": {"coordination": 6.7, "bond_A": 2.139, "bader_charge_e": 2.73, "mean_born_charge_e": 5.2, "shift_against_O_pm_per_MV_per_cm": 1.45}, "Y": {"coordination": 7.6, "bond_A": 2.316, "bader_charge_e": 2.26, "mean_born_charge_e": 3.96, "shift_against_O_pm_per_MV_per_cm": 0.86}, "O": {"coordination": 3.4, "bond_A": 2.155, "bader_charge_e": -1.37, "mean_born_charge_e": -2.61}}, "largest_shear_stress_that_the_held_shape_leaves_GPa": 1.8, "anions'_mean_tetragonal_shift_along_a_b_c_A": [0.2, 0.01, 0.05], "vacancies'_and_guest_anions'_sites": [{"what": "anion vacancy", "bonded_sites": ["Hf", "Hf", "Hf", "Hf"], "nearest_dopant_A": 4.2, "nearest_vacancy_A": 6.3}, {"what": "anion vacancy", "bonded_sites": ["Hf", "Hf", "Hf", "Hf"], "nearest_dopant_A": 4.3, "nearest_vacancy_A": 6.3}], "effective_polar_frequency_per_cm": 224, "ions'_part_of_the_permittivity_33": {"linear": 32.5, "between fields of ±1 MV/cm": 33.8}}}, "monoclinic (P2₁/c)": {"mean_static_permittivity": {"r²SCAN+rVV10": 18.5, "r²SCAN": 19.0, "PBEsol": 19.4, "LDA": 18.4, "HSE06": 18.2}, "static_permittivity's_principal_values": {"r²SCAN+rVV10": [15.8, 19.3, 20.4], "r²SCAN": [16.2, 19.7, 21.0], "PBEsol": [16.7, 20.2, 21.4], "LDA": [15.8, 19.3, 20.3], "HSE06": [15.9, 18.8, 19.9]}, "mean_optical_permittivity": {"r²SCAN+rVV10": 4.52, "r²SCAN": 4.48, "PBEsol": 4.88, "LDA": 4.91, "HSE06": 4.19}, "Hill_bulk_and_shear_moduli_GPa": {"r²SCAN+rVV10": [172, 91]}, "gap_eV": {"r²SCAN+rVV10": 3.91, "r²SCAN": 3.98, "PBEsol": 3.45, "LDA": 3.39, "HSE06": 5.09}, "lattice_constants_A": {"r²SCAN+rVV10": [5.291, 5.131, 5.224], "r²SCAN": [5.322, 5.156, 5.227], "PBEsol": [5.3, 5.142, 5.216], "LDA": [5.241, 5.091, 5.18], "HSE06": [5.331, 5.173, 5.22]}, "what_explains_them_in_r²SCAN+rVV10": {"angles_deg": [90.0, 90.0, 98.2], "volume_per_cation_site_A3": 35.09, "density_g_per_cm3": 9.531, "by_element": {"La": {"coordination": 6.4, "bond_A": 2.395, "bader_charge_e": 2.14, "mean_born_charge_e": 4.25, "shift_against_O_pm_per_MV_per_cm": 0.75}, "Hf": {"coordination": 6.5, "bond_A": 2.122, "bader_charge_e": 2.71, "mean_born_charge_e": 5.09, "shift_against_O_pm_per_MV_per_cm": 0.56}, "Y": {"coordination": 6.4, "bond_A": 2.265, "bader_charge_e": 2.25, "mean_born_charge_e": 3.97, "shift_against_O_pm_per_MV_per_cm": 0.64}, "O": {"coordination": 3.3, "bond_A": 2.134, "bader_charge_e": -1.37, "mean_born_charge_e": -2.56}}, "largest_shear_stress_that_the_held_shape_leaves_GPa": 0.4, "vacancies'_and_guest_anions'_sites": [{"what": "anion vacancy", "bonded_sites": ["Hf", "Hf", "Y"], "nearest_dopant_A": 2.1, "nearest_vacancy_A": 7.5}, {"what": "anion vacancy", "bonded_sites": ["Hf", "Hf", "La"], "nearest_dopant_A": 2.1, "nearest_vacancy_A": 7.5}], "effective_polar_frequency_per_cm": 321, "ions'_part_of_the_permittivity_33": {"linear": 14.8, "between fields of ±1 MV/cm": 14.8}}}}, "changes": {"from": "HfO2, stress-free", "the polar phase's mean static permittivity": {"r²SCAN+rVV10": 2.2, "r²SCAN": 1.9, "PBEsol": 2.6, "LDA": 3.5, "HSE06": 2.3, "methods_agree_on_the_sign": "yes"}, "the polar phase's e33, in C/m²": {"r²SCAN+rVV10": 0.41, "r²SCAN": 0.41, "PBEsol": 0.46, "LDA": 0.55, "HSE06": 0.54, "methods_agree_on_the_sign": "yes"}, "the polar phase's d33 with its plane clamped, in pm/V": {"r²SCAN+rVV10": 1.01, "r²SCAN": 1.01, "PBEsol": 1.25, "LDA": 1.62, "HSE06": 1.37, "methods_agree_on_the_sign": "yes"}, "the tetragonal phase's mean static permittivity": {"r²SCAN+rVV10": -45.5, "r²SCAN": -87.6, "PBEsol": -50.4, "LDA": -21.3, "HSE06": -49.0, "methods_agree_on_the_sign": "yes"}, "the monoclinic phase's mean static permittivity": {"r²SCAN+rVV10": 1.2, "r²SCAN": 1.4, "PBEsol": 1.2, "LDA": 0.9, "HSE06": 1.2, "methods_agree_on_the_sign": "yes"}}, "r²SCAN+rVV10_structure_of_the_polar_phase": {"cell_A": [[10.481, 0.0, 0.0], [0.0, 10.172, 0.0], [0.0, 0.0, 10.256]], "fractional_positions": {"La": "0.9853 0.0056 0.9896; 0.5026 0.5062 0.4957", "Hf": "0.9920 0.9963 0.4974; 0.0138 0.7513 0.7517; 0.0174 0.7619 0.2453; 0.9845 0.4935 0.0002; 0.9809 0.4893 0.5017; 0.0111 0.2609 0.7526; 0.0213 0.2616 0.2562; 0.7592 0.9749 0.7227; 0.7669 0.9945 0.2521; 0.7359 0.7591 0.0005; 0.7582 0.7534 0.4782; 0.7670 0.4917 0.2517; 0.7375 0.2716 0.0156; 0.7468 0.2537 0.4887; 0.4815 0.9968 0.0085; 0.4864 0.9772 0.5086; 0.5119 0.7654 0.7749; 0.5154 0.7633 0.2446; 0.4834 0.4921 0.9955; 0.4923 0.2473 0.7415; 0.2632 0.9884 0.7550; 0.2677 0.9898 0.2609; 0.2310 0.7567 0.0023; 0.2270 0.7554 0.5010; 0.2620 0.4916 0.7501; 0.2663 0.4954 0.2490; 0.2352 0.2648 0.0066; 0.2353 0.2611 0.5041", "Y": "0.7566 0.4807 0.7536; 0.5048 0.2489 0.2461", "O": "0.8589 0.8463 0.8584; 0.8873 0.8542 0.6169; 0.8764 0.8629 0.3689; 0.8748 0.8498 0.1276; 0.9351 0.5879 0.8240; 0.7919 0.5785 0.5597; 0.9210 0.6036 0.3321; 0.8167 0.5930 0.0723; 0.8704 0.3489 0.8868; 0.8874 0.3501 0.6215; 0.8723 0.3587 0.3756; 0.8853 0.3646 0.1334; 0.8738 0.1106 0.8032; 0.8164 0.0763 0.5537; 0.9339 0.0981 0.3267; 0.8125 0.1115 0.0968; 0.6163 0.9124 0.8702; 0.6290 0.8182 0.6169; 0.6223 0.8876 0.3789; 0.6330 0.8981 0.1254; 0.6697 0.6588 0.8350; 0.6681 0.6503 0.3304; 0.5633 0.6668 0.0670; 0.6077 0.3520 0.8718; 0.6296 0.3429 0.6203; 0.6355 0.3852 0.3655; 0.6342 0.4079 0.1169; 0.5896 0.0852 0.6482; 0.6731 0.1414 0.3419; 0.5770 0.1578 0.0554; 0.3687 0.8558 0.8857; 0.3851 0.8555 0.6375; 0.3686 0.8446 0.3858; 0.3832 0.8628 0.1327; 0.4394 0.5831 0.8086; 0.3107 0.5995 0.5791; 0.4269 0.5976 0.2988; 0.3191 0.5932 0.0605; 0.3591 0.3588 0.8721; 0.3752 0.3525 0.6278; 0.3576 0.3621 0.3751; 0.3788 0.3665 0.1166; 0.4127 0.0971 0.8458; 0.3319 0.1017 0.5937; 0.4251 0.0795 0.3513; 0.3280 0.1047 0.0990; 0.1248 0.8794 0.8652; 0.1360 0.8947 0.6215; 0.1178 0.8939 0.3742; 0.1428 0.8874 0.1318; 0.1815 0.6523 0.8255; 0.0563 0.6583 0.5726; 0.1760 0.6569 0.3254; 0.0653 0.6612 0.0722; 0.1146 0.3897 0.8773; 0.1298 0.3939 0.6285; 0.1143 0.3967 0.3803; 0.1335 0.4062 0.1265; 0.1571 0.1424 0.8391; 0.0710 0.1563 0.5830; 0.1808 0.1553 0.3381; 0.0819 0.1754 0.0919"}}, "notes_on_the_results": {"doubts": ["In every method the tetragonal cell has distorted with the cell's own period, and only 52 to 67% of the Hf and Zr that could have eight bonds keep them. That can halve its permittivity."]}, "run_times": ["one phase's search with PET-MAD, and its r²SCAN+rVV10 relaxations in our DFT code, 6 runs (94 atoms): 1,161 to 7,970 s each on 8 vCPUs (AMD EPYC, AMD EPYC 9755, Intel Xeon).", "r²SCAN+rVV10 relaxations and responses to fields and strains, for 3 phases, in our DFT code (94 atoms): 3,350 s on 16 vCPUs (AMD EPYC).", "the phases relaxed again in r²SCAN, in our DFT code, with steps from PET-MAD (94 atoms): 320 s on 8 vCPUs (Intel Xeon).", "r²SCAN relaxations and responses to fields and strains, for 3 phases, in our DFT code (94 atoms): 1,803 s on 16 vCPUs (AMD EPYC).", "the phases relaxed again in PBEsol, in our DFT code, with steps from PET-MAD (94 atoms): 213 s on 8 vCPUs (Intel Xeon).", "PBEsol relaxations and responses to fields and strains, for 3 phases, in our DFT code (94 atoms): 1,395 s on 16 vCPUs (AMD EPYC).", "the phases relaxed again in LDA, in our DFT code, with steps from PET-MAD (94 atoms): 366 s on 8 vCPUs (Intel Xeon).", "LDA relaxations and responses to fields and strains, for 3 phases, in our DFT code (94 atoms): 1,758 s on 16 vCPUs (AMD EPYC).", "HSE06 relaxations and responses to fields and strains, for 3 phases, in our DFT code (94 atoms): 33,148 s on 16 vCPUs (Intel Xeon)."]}